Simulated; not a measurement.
{"formula": "Mg3TeO6", "space_group": "R-3", "property": "point defect", "of": {"defect": "interstitial H"}, "method": {"name": "DD-RSH-CAM supercell at one k-point, with the atoms held where r²SCAN left them after a search in PBEsol, and corrected for its size", "program": "VASP 6.6.1, with our DFT code for the band gap and the permittivities, and pydefect 0.10.1 for the correction", "known_error": "This sort of defect wasn't checked systematically, but donors' levels deeper than 0.1 eV were 0.4 eV from measured ones on average, and anion vacancies' 0.2 eV."}, "notes": ["Charges from +1 to −1 were calculated, in a supercell of 80 atoms whose images lie 10.3 Å apart. There, at one mean-value k-point, away from Γ, VASP relaxed twelve defect structures with PBEsol, and then, with r²SCAN, the best at each charge that the defect held. A relaxation stops, often at its first step in the second functional, once it is predicted to gain under 4 meV more in the first or 8 meV in the second, and that gain is counted. One that runs out of steps may have up to 50 meV left. The size correction (after Kumagai and Oba) uses a static permittivity of 7.6 to 9.2 by axis.", "Only its likeliest places were calculated, so a lower one may have been missed. Only the nearest neighbours are listed, so longer bonds may be left out.", "In our tests on nine oxides of Zn, Cd or main-group metals, DD-RSH-CAM's gap was always wider than the measured one, by 0.7 eV on average. So this gap may be too wide, and levels may lie nearer one edge or both than is given.", "The remaining notes are on the crystal's structure and ground state.", "The gap in r²SCAN is typically 20 to 30% too narrow, by our tests."], "caution": "Some of these results are doubtful; see the notes after them.", "structure": {"cell": {"a": 8.6, "c": 10.323}, "sites": [["Mg", "18f", 0.0404, 0.2654, 0.2111], ["Te", "3a", 0, 0, 0], ["Te", "3b", 0, 0, 0.5], ["O", "18f", 0.025, 0.1857, 0.8844], ["O", "18f", 0.0291, 0.2017, 0.4006]], "relaxed_in": "r²SCAN", "starting_structure": "a calculated one from the Materials Project"}, "values": {"host_band_gap_eV": 7.23, "stable_charges": [1, -1], "transition_levels": [{"charges": "+1/-1", "above_valence_band_eV": 5.86, "below_conduction_band_eV": 1.37}]}, "ground_state": {"method": "r²SCAN", "program": "our DFT code", "energy_above_hull_meV_per_atom": 0, "magnetic_order": "none"}, "notes_on_the_results": {"notes": ["VASP then ran DD-RSH-CAM on five of the defect's structures and on the perfect cell, with the atoms held. Those are the states that were stable in r²SCAN or might become so, and the hybrid hasn't tested any other charge. The valence-band top is the perfect cell's highest level, moved by r²SCAN's step from its k-point to the true top, and the gap of 7.2 eV is DD-RSH-CAM's by our DFT code. These values leave out spin–orbit coupling, which hardly changes the ground state's gap. DD-RSH-CAM's share of exact exchange falls from 100% at short range to 32% at long range, which is the inverse of the crystal's electronic permittivity, and is half way between at 0.3 Å.", "As the Fermi level rises through the gap, the defect's charge goes from +1 to −1. (+1/−1) lies 5.86 eV above the valence-band top and 1.37 eV below the conduction-band bottom. It takes more than one electron at once (negative U), and there the charge 0 lies 0.21 eV higher.", "Counting from the valence-band top, the study from r²SCAN's energies, in HSE06's gap of 5.1 eV, has (+1/0) at 3.58 eV; (0/−1) unsettled at 4.96 eV. That puts (+1/0) 1.52 eV below HSE06's conduction-band bottom. That study's energy at a charge of 0 isn't plain r²SCAN's, whose self-interaction tends to spread a carrier. The trapped electron's energy is taken from its orbital, as calculated in the same structure without that carrier. Not all of that study's levels are settled.", "At a charge of +1, it has 1 O at 0.99 Å. At a charge of −1, it has 1 O at 0.97 Å, and one O atom has moved 0.7 Å off its site.", "At a charge of −1, DD-RSH-CAM leaves a force of 1.0 eV/Å, net of any in the perfect cell, on an atom, so that state might gain up to some tenths of an eV by relaxing. With self-interaction taken out, the study in r²SCAN traps an electron 1.52 eV from the conduction-band bottom, at a charge of 0. Methods can differ by half an eV or more on such a carrier, even on one structure.", "In r²SCAN the lowest state at a charge of −1 came from the proton's own structure, and lies 1.01 eV below the best from the other starting structures. From +1 to that state the H stays bonded to O, and one Te–O bond lengthens from 2.07 to 2.60 Å.", "The remaining notes are on the crystal's structure and ground state.", "Learned potentials relaxed some other structures of this formula and put them higher, and DFT didn't calculate them, so one may still be lower."]}, "run_times": {"this_property": ["Our DFT code, r²SCAN DFPT permittivity and Born charges with their ground state (20 atoms, 54 k-points, further k-points of its own for the field's response): 11 s on 16 vCPUs (AMD EPYC).", "Our DFT code, RPA@r²SCAN dielectric matrix at one q-point with its ground state (20 atoms, 4 k-points, 919 empty bands, 150 eV screening cutoff): 11 s on 16 vCPUs (AMD EPYC).", "Our DFT code, DD-RSH-CAM single point (20 atoms, 3×3×3 k-mesh): 16 s on 16 vCPUs (AMD EPYC).", "Our DFT code, DD-RSH-CAM's screened stand-in single point with band energies (20 atoms, 3×3×3 k-mesh, bands at 2 k-points): 50 s on 16 vCPUs (AMD EPYC).", "Our DFT code, r²SCAN single point (20 atoms, 54 k-points): 5 s on 4 vCPUs (AMD EPYC 9R45).", "Our DFT code, HSE06 single point with band energies (20 atoms, 3×3×3 k-mesh, bands at 2 k-points): 34 s on 16 vCPUs (AMD EPYC).", "Our DFT code, r²SCAN single point with band energies (20 atoms, 108 k-points, bands at 4 k-points): 10 s on 4 vCPUs (AMD EPYC).", "Our DFT code, r²SCAN DFPT Γ-point phonons, permittivity and Born charges with their ground state (20 atoms, 54 k-points, further k-points of its own for the field's response): 30 s on 16 vCPUs (AMD EPYC).", "pydefect, finite-size charge corrections, 21 runs: 2 to 3 s each on 4 vCPUs (AMD EPYC), summing to 53 s.", "Its runs, timed or not, include those on the perfect crystal, and the semilocal search for the defect's structures."]}}